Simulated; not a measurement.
{"formula": "BaMg2P2", "space_group": "P-3m1", "property": "point defect", "of": {"defect": "interstitial Mg"}, "method": {"name": "r²SCAN+rVV10 supercell at one k-point, searched from several starting structures in PBEsol, corrected for its size, and set against HSE06's band edges", "program": "VASP 6.6.1, with our DFT code for the band edges and the permittivity, and pydefect 0.10.1 for the correction", "known_error": "This sort of defect wasn't checked systematically, but donors' levels deeper than 0.1 eV were 0.4 eV from measured ones on average, and anion vacancies' 0.6 eV; formation energies were 0.5 eV off for Schottky and Frenkel pairs, nearly all in halides, and a like calculation of neutral oxygen vacancies was 0.8 eV off."}, "notes": ["Charges from +2 to 0 were calculated, in a supercell of 50 atoms whose images lie 10.7 Å apart. There, at one mean-value k-point, away from Γ, VASP relaxed six defect structures with PBEsol, and then, with r²SCAN+rVV10, the best at each charge that the defect held. A relaxation stops, often at its first step in the second functional, once it is predicted to gain under 4 meV more in the first or 8 meV in the second, and that gain is counted. One that runs out of steps may have up to 50 meV left. The size correction (after Kumagai and Oba) uses a static permittivity of 13.3 to 15.6 by axis.", "Only its likeliest places were calculated, so a lower one may have been missed. Only the nearest neighbours are listed, so longer bonds may be left out.", "The remaining notes are on the crystal's structure and ground state.", "The gap in r²SCAN+rVV10 is typically 20 to 30% too narrow, by our tests."], "caution": "Some of these results are doubtful; see the notes after them.", "values": {"host_band_gap_eV": 1.79, "stable_charges": [2, 1, 0], "further_charges_may_be_stable": true, "transition_levels": [{"charges": "+2/+1", "above_valence_band_eV": 1.68, "below_conduction_band_eV": 0.11, "kind": "shallow donor"}, {"charges": "+1/0", "above_valence_band_eV": 1.76, "below_conduction_band_eV": 0.03, "kind": "shallow donor"}], "formation_energy_with_fermi_level_at_valence_band_top_eV": {"+2": -1.73, "+1": -0.05, "0": 1.71}, "formation_energy_with_fermi_level_in_mid_gap_eV": 0.06, "growth_for_these_energies": {"favours_the_defect": "most", "chemical_potentials_from_elements_at_0_K_eV": {"Mg": 0.0}, "in_equilibrium_with": ["elemental Mg"]}, "opposite_growth": {"chemical_potentials_from_elements_at_0_K_eV": {"Mg": -1.31}, "in_equilibrium_with": ["solid BaP₂ from the Materials Project"], "adds_to_formation_energy_eV": 1.31}}, "structure": {"cell": {"a": 4.354, "c": 7.581}, "sites": [["Ba", "1a", 0, 0, 0], ["Mg", "2d", "1/3", "2/3", 0.3772], ["P", "2d", "1/3", "2/3", 0.7231]], "relaxed_in": "r²SCAN+rVV10", "starting_structure": "a calculated one from the Materials Project"}, "ground_state": {"method": "r²SCAN+rVV10", "program": "our DFT code", "energy_above_hull_meV_per_atom": 0, "magnetic_order": "none"}, "notes_on_the_results": {"notes": ["Aligned by the mean electrostatic potential, HSE06's valence-band top lies 0.28 eV below r²SCAN+rVV10's, and its conduction-band bottom 0.11 eV above r²SCAN+rVV10's, whose gap is 1.40 eV with the supercell's settings. Unless it is said below, a deep level stays put while those edges move, so its depth changes by that edge's shift.", "The level (+2/+1) is shallow: no deeper state of its electron was found by a search that began in PBEsol, and a hydrogen-like model with a calculated band mass of 0.41 free-electron masses binds it by roughly 0.11 eV. The level (+1/0) is shallow: no deeper state of its electron was found by a search that began in PBEsol, and a hydrogen-like model with a calculated band mass of 0.41 free-electron masses binds it by roughly 0.028 eV.", "At a charge of +2, it has 6 Mg at 2.87 Å, 6 P at 2.89 Å and 2 Ba at 3.83 Å.", "No run was made at a negative charge, since the search stops where PBEsol shows no level of the defect's own for more electrons, so such a state isn't ruled out.", "With the Fermi level less than 0.86 eV above the valence-band top its energy is below zero, so it would form until it had pushed the Fermi level back."]}, "run_times": {"this_property": ["Our DFT code, r²SCAN single point, 2 runs (5 atoms): 5 s (81 k-points) and 7 s (375 k-points) on 4 vCPUs (AMD EPYC).", "Our DFT code, r²SCAN single point with band energies, 4 runs (5 atoms): from 4 s (81 k-points, bands at 12 k-points) to 7 s (81 k-points, bands at 68 k-points) on 4 vCPUs (AMD EPYC), summing to 23 s.", "Our DFT code, HSE06 single point (5 atoms, 144 k-points): 18 s on 16 vCPUs (AMD EPYC).", "Our DFT code, r²SCAN DFPT Γ-point phonons, permittivity and Born charges with their ground state (5 atoms, 144 k-points, further k-points of its own for the field's response): 20 s on 16 vCPUs (AMD EPYC).", "pydefect, finite-size charge corrections, 5 runs: 2 to 3 s each on 4 vCPUs, summing to 11 s.", "Its runs, timed or not, include those on the perfect crystal, and any on an element, but not those behind its hull of competing phases."]}}